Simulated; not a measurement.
{"material": "amorphous Hf₆₄Al₃₆ oxynitride with 12% N", "family": "amorphous high-κ oxides", "design": {"base": "Al", "second": "Hf", "second_percent": 64, "third": null, "third_percent": 0, "fourth": null, "fourth_percent": 0, "nitrogen": 12}, "nominal_atomic_percent": {"Al": 13.25, "Hf": 23.56, "N": 7.58, "O": 55.61}, "method": "One cell of this glass, which learned potentials quenched from the melt and DFT then relaxed. One cell's values scatter about the glass's. Springs kept the hot anions from pairing. So fast a quench leaves more disorder than a real glass has, and the composition may really crystallise or unmix. VASP then calculated the cells in r²SCAN+rVV10 at one k-point, without spin. A cell counts as relaxed if no force is over 0.15 eV/Å. A learned potential proposes how the ions follow a strain or a field, and directions in which it slides are pinned. That can leave one cell's modulus a fifth too high. The moduli are Voigt's averages, an upper bound. Neighbours are counted within 1.32 times the cation's usual distance to its three nearest anions, and their means are over the cations. The mean bond length averages each kind of bond's median. The formation energy is from the elements' crystals and molecules, whose runs had their own cutoff and k-meshes, with no correction. The electrons' responses are plain r²SCAN's. The spectrum is of independent electrons on a finer mesh, with the empty bands raised by HSE06's shift. Tauc's line is fitted where α is 30,000 to 200,000 per cm, and no gap is given where it ends well below the cells' lowest transitions. The index is at 633 nm, from ε∞ in a finite field, with that spectrum's dispersion.", "check_against_measurements": {"summary": "Against measurements on dense films and bulk glasses of oxides and oxynitrides, this method's mean error, and its root-mean-square error in a change, were: density 1% low and 5% (45 cases); Young's modulus 18% low and 21% (29 cases); index 1% high and 3% (34 cases); dielectric constant κ 3% low and 37% (76 cases); Tauc gap 13% low and 23% (31 cases, and 1 with no value). Over amorphous materials of all sorts, they were 1% high and 2% for 50 bond lengths, and 1% high and 13% for 53 coordination numbers. No formation energy or thermal conductivity was compared.", "properties": {"density": {"bar": "met", "least_change_taken_as_resolved": "12%"}, "Young's modulus": {"bar": "missed, with an error in a change of 21% (23% among films), against a bar of 11% and 64% for predicting no change", "least_change_taken_as_resolved": "26%"}, "refractive index": {"bar": "missed, with an error in a change of 4.1% among films, against a bar of 3.5% and 19% for predicting no change", "least_change_taken_as_resolved": "7%"}, "dielectric constant κ": {"bar": "missed, with an error in a change of 37% (45% among films), against a bar of 15% and 90% for predicting no change", "least_change_taken_as_resolved": "57%"}, "Tauc gap": {"bar": "missed, with an error in a change of 23%, against a bar of 9% and 39% for predicting no change", "least_change_taken_as_resolved": "26%"}, "mean bond length": {"bar": "missed, with an error in a change of 2.7% among films, against a bar of 2% and 22% for predicting no change", "least_change_taken_as_resolved": "4%"}, "mean coordination number": {"bar": "missed, with an error in a change of 13% (15% among films), against a bar of 10% and 69% for predicting no change", "least_change_taken_as_resolved": "17%"}}}, "atoms_in_the_cell": {"Al": 13, "Hf": 23, "N": 7, "O": 55}, "density_g_per_cm3": 7.645, "youngs_modulus_gpa": 172.016, "mean_coordination": 5.528, "mean_bond_length_angstrom": 2.02, "formation_energy_ev_per_atom": -3.317, "static_dielectric_constant": 15.127, "refractive_index": 2.032, "tauc_gap_ev": 4.872, "bulk_modulus_gpa": 149.064, "shear_modulus_gpa": 65.772, "electronic_dielectric_constant": 4.002, "hse06_gap_between_levels_at_gamma_ev": 4.844, "failures": [], "structure_from_the_learned_potential": {"cubic_cell_side_angstrom": 10.594, "positions_angstrom": {"Al": [[0.633, 6.636, 1.219], [9.77, 7.465, 5.339], [7.331, 9.409, 4.846], [3.286, 5.243, 2.774], [3.636, 3.464, 5.163], [3.653, 6.744, 5.213], [4.899, 7.307, 9.865], [8.904, 8.436, 2.71], [3.558, 7.755, 2.175], [0.722, 9.293, 0.627], [5.943, 4.502, 9.0], [2.959, 7.607, 7.957], [10.221, 4.282, 0.601]], "Hf": [[1.152, 9.983, 6.911], [6.374, 9.453, 1.404], [7.847, 6.084, 0.458], [6.253, 1.358, 10.027], [3.832, 1.88, 2.094], [6.622, 6.499, 3.569], [6.375, 1.883, 5.505], [5.444, 9.716, 7.849], [1.303, 4.96, 5.896], [2.884, 4.632, 10.289], [4.192, 9.72, 4.717], [9.448, 1.204, 2.089], [9.92, 7.957, 8.676], [9.098, 4.014, 4.897], [8.81, 0.771, 7.169], [3.554, 10.083, 10.582], [8.717, 3.751, 8.209], [3.406, 2.292, 8.003], [6.897, 3.047, 2.239], [1.194, 1.713, 4.664], [0.859, 1.364, 9.911], [1.48, 9.414, 3.552], [6.961, 6.881, 6.771]], "N": [[8.288, 7.911, 4.349], [0.482, 0.584, 3.201], [4.466, 0.803, 9.013], [8.569, 2.713, 3.427], [3.135, 8.081, 4.011], [4.753, 8.312, 0.862], [3.079, 5.08, 4.549]], "O": [[10.511, 2.607, 0.852], [3.219, 3.95, 1.594], [4.3, 3.947, 8.89], [1.808, 0.98, 7.98], [6.859, 8.924, 6.495], [3.473, 0.06, 3.141], [0.337, 7.752, 10.454], [0.997, 5.195, 0.028], [2.266, 10.566, 5.32], [3.903, 8.776, 9.066], [1.625, 10.025, 9.853], [6.918, 3.058, 9.134], [3.368, 6.424, 9.409], [0.369, 8.766, 5.233], [10.543, 0.915, 6.093], [2.553, 1.288, 0.689], [2.988, 2.428, 3.905], [6.663, 9.889, 10.084], [6.982, 0.688, 7.977], [5.631, 2.354, 3.669], [8.108, 2.787, 6.376], [9.82, 9.798, 7.962], [0.457, 3.562, 4.532], [2.257, 9.07, 1.547], [10.217, 0.079, 0.484], [8.278, 10.042, 2.389], [10.152, 4.419, 6.971], [2.311, 3.161, 6.371], [0.024, 8.265, 2.302], [7.518, 7.603, 1.841], [4.872, 2.982, 6.338], [8.352, 7.417, 9.731], [5.833, 7.56, 8.3], [5.178, 0.363, 6.05], [7.57, 5.33, 4.932], [2.682, 6.332, 6.704], [9.725, 5.705, 1.601], [8.903, 4.59, 10.055], [7.099, 5.037, 2.183], [7.111, 5.145, 7.811], [4.742, 6.305, 2.714], [7.719, 1.705, 0.964], [10.462, 5.945, 4.855], [5.468, 6.739, 5.348], [1.252, 8.147, 7.868], [5.956, 9.256, 3.696], [9.08, 7.168, 6.984], [5.368, 2.786, 0.88], [2.009, 3.084, 9.352], [2.304, 6.435, 1.855], [3.817, 8.754, 6.652], [7.854, 0.427, 5.295], [9.651, 1.987, 8.651], [5.1, 0.413, 1.19], [5.953, 5.775, 10.267]]}}, "structure_relaxed_by_dft": {"cubic_cell_side_angstrom": 10.568, "positions_angstrom": {"Al": [[0.62, 6.598, 1.203], [9.741, 7.431, 5.314], [7.32, 9.415, 4.819], [3.233, 5.215, 2.773], [3.614, 3.466, 5.176], [3.605, 6.69, 5.173], [4.903, 7.286, 9.848], [8.88, 8.417, 2.685], [3.553, 7.732, 2.158], [0.736, 9.251, 0.569], [5.937, 4.521, 8.945], [2.964, 7.566, 7.978], [10.18, 4.242, 0.633]], "Hf": [[1.276, 9.872, 6.907], [6.414, 9.485, 1.341], [7.822, 6.044, 0.475], [6.233, 1.405, 9.961], [3.796, 1.857, 2.087], [6.551, 6.55, 3.528], [6.374, 1.864, 5.673], [5.414, 9.707, 7.844], [1.257, 4.935, 6.055], [2.875, 4.609, 10.29], [4.176, 9.687, 4.685], [9.453, 1.192, 2.006], [9.896, 7.874, 8.624], [9.025, 4.071, 4.694], [8.877, 0.739, 7.144], [3.558, 10.05, 0.009], [8.753, 3.798, 8.185], [3.408, 2.302, 7.99], [6.85, 3.022, 2.222], [1.193, 1.671, 4.674], [0.87, 1.343, 9.829], [1.448, 9.362, 3.522], [6.929, 6.867, 6.702]], "N": [[8.276, 7.918, 4.33], [0.477, 0.583, 3.176], [4.448, 0.8, 8.996], [8.684, 2.842, 3.174], [3.11, 8.056, 3.994], [4.785, 8.303, 0.881], [3.02, 5.049, 4.54]], "O": [[10.513, 2.563, 0.784], [3.166, 3.903, 1.621], [4.292, 3.962, 8.876], [1.827, 0.976, 7.921], [6.821, 8.93, 6.464], [3.484, 0.03, 3.09], [0.325, 7.703, 10.418], [0.976, 5.15, 0.036], [2.263, 10.531, 5.243], [3.915, 8.736, 9.081], [1.65, 9.976, 9.771], [6.914, 3.085, 9.104], [3.345, 6.407, 9.433], [0.409, 8.689, 5.235], [10.566, 0.798, 6.079], [2.534, 1.259, 0.691], [2.997, 2.396, 3.925], [6.61, 9.875, 9.936], [6.936, 0.821, 7.809], [5.74, 2.328, 3.754], [8.225, 2.88, 6.29], [9.83, 9.746, 7.976], [0.353, 3.477, 4.851], [2.254, 9.032, 1.512], [10.203, 0.049, 0.428], [8.275, 10.02, 2.35], [10.357, 4.717, 7.451], [2.313, 3.159, 6.393], [0.022, 8.228, 2.289], [7.507, 7.599, 1.816], [4.852, 3.009, 6.369], [8.322, 7.366, 9.702], [5.75, 7.506, 8.218], [5.114, 0.355, 6.044], [7.475, 5.392, 4.927], [2.741, 6.303, 6.715], [9.704, 5.666, 1.646], [8.826, 4.509, 10.108], [7.019, 5.035, 2.195], [7.122, 5.147, 7.767], [4.683, 6.278, 2.703], [7.634, 1.603, 0.963], [10.386, 5.859, 4.895], [5.399, 6.814, 5.308], [1.239, 8.03, 7.87], [5.957, 9.221, 3.656], [9.007, 7.187, 6.928], [5.325, 2.799, 0.858], [2.03, 3.051, 9.349], [2.286, 6.415, 1.836], [3.612, 8.876, 6.708], [7.858, 0.46, 5.254], [9.651, 1.99, 8.586], [5.102, 0.43, 1.176], [5.945, 5.769, 10.232]]}}, "run_times": ["melt and quench on the learned potential PET-MAD-S 1.6 (with VASP's single points, to correct its pressure), 6 runs (98 to 103 atoms): 4,922 to 8,462 s each on 4 vCPUs (AMD EPYC).", "r²SCAN+rVV10 relaxation in VASP, 6 runs (98 to 103 atoms): 516 to 900 s each on 16 vCPUs (AMD EPYC, Intel Xeon).", "r²SCAN response to a field in VASP, 4 runs (98 to 103 atoms): 1,099 to 1,693 s each on 16 vCPUs (AMD EPYC).", "r²SCAN+rVV10 force constants in VASP, 4 runs (98 to 103 atoms): 774 to 934 s each on 16 vCPUs (AMD EPYC).", "r²SCAN+rVV10 elastic constants in VASP, 6 runs (98 to 103 atoms): 1,136 to 2,426 s each on 16 vCPUs (AMD EPYC, Intel Xeon).", "HSE06 levels in VASP, 4 runs (98 to 103 atoms): 194 to 375 s each on 16 vCPUs (AMD EPYC).", "r²SCAN optical spectrum in VASP, 4 runs (98 to 103 atoms): 675 to 806 s each on 16 vCPUs (AMD EPYC)."]}